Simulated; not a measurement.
{"step": "CNH2* → CNH* + H*", "face": "NiSi₂(111)", "about": "Part of a network of reactions for the thermal atomic layer deposition of NiSi2 on itself. The slab was cut from the crystal at rev-vdW-DF2's lattice (a = 5.437 Å), and is 10.9 Å thick, with its lowest 50% of atoms held and Si outermost. In rev-vdW-DF2 it had the lowest surface energy of 18 endings of 9 low-index faces that aren't polar, each in its smallest cell, at chemical potentials midway between those of the film's equilibria with its two neighbouring solids. In rev-vdW-DF2's tests of this slab with Cl, CO and an adatom, a finer k-mesh than the energies' moved an energy of adsorption by up to 0.02 eV (2.5%), a wider cell (where the site was the same) by 0.009 eV (1.1%), and more held layers by 0.01 eV (1.2%), where the percentages are of those energies' mean size.", "method": "Plane-wave PAW DFT in our DFT code. rev-vdW-DF2 made the structures and vibrations, from starts that learned potentials proposed, and r²SCAN+rVV10, optB88-vdW and RPBE are single points on those structures. optB88-vdW is close kin to rev-vdW-DF2, so their agreement shows little, and RPBE has no dispersion, so it binds large fragments too weakly. A star marks what is adsorbed. Each fragment is alone in its cell on a clean face, where a film that grows is crowded and rough. Energies are electronic, with no zero-point energy unless they say so. The slab is Ni36Si72, with its lowest 54 atoms held, in a cell of 1.15 nm² by 27.5 Å, with a dipole correction. Its k-mesh is 2×2 shifted for structures and 3×3 shifted for energies, which are extrapolated from a Gaussian smearing of 0.2 eV. Each energy had a search for lower electronic states. rev-vdW-DF2's also tested for a magnet, and the other methods have spin only where it found one. Wavenumbers are with the slab held still, so by the reduced mass the stretch of a bond to one of its atoms is too low, by up to about half where that atom is much the lighter. Reactants and products are each at their lowest found, and apart, from runs that aren't among those timed here. Atoms count as bonded within 1.22 times the sum of their covalent radii plus 0.1 Å, and hollows of different stacking aren't told apart.", "search": "The learned potential PET-MAD began 18 scans and 40 guesses with the bonds half made, and refined the lowest, which it also tried at 24 other places. Another learned potential climbed from 32 copies of the lowest tops. DFT tried 2 of the lowest paths, and a lower one may exist. Moves between sites and conformers are taken to be faster than the step. One calculator jumped between all these structures, which is the likely cause of any warning on its trajectory's energy.", "known_errors": ["Against 15 barriers of small molecules on Ru, Rh, Ir and NiAl, derived from measurements (three are those of functionals that match molecular beams, one of them RPBE), the mean absolute error was 0.41 eV (46% of the mean size) in rev-vdW-DF2, 0.50 (55%) in r²SCAN+rVV10, 0.35 (39%) in optB88-vdW and 0.16 (18%) in RPBE. On average rev-vdW-DF2 put the 7 from the gas 0.56 eV (77%) too low, the 5 splittings on the surface 0.29 eV (31%) too low and the 3 recombinations 0.28 eV (22%) too high. In rev-vdW-DF2, 29 differences between them of over 0.2 eV (0.87 on average) were 58% off, and 86% had the right sign. So rev-vdW-DF2 missed our pass mark (0.2 eV and 25%, with differences under 50% off and 85% right in sign). RPBE met it. Trends between faces are barely tested. No measured case had a halogen, a precursor or a large ligand, or was on Mo or a silicide.", "A random 162 steps were searched again on PET-MAD alone, about three times as hard and from another seed. In rev-vdW-DF2 its top was over 0.1 eV lower (about 14% of a typical barrier) in 24, and that much higher in 11. Only 10 of the lower ones were converged saddles that lead to the products, and those were at most 0.5 eV lower.", "As a test of the program alone, VASP made r²SCAN+rVV10 single points on the same structures for 1099 steps of smaller fragments without spin. Its barriers differed from our DFT code's by a mean 0.004 eV (0.6% of their mean size), and by at most 0.03."], "outcome": "The top is a saddle that was converged on DFT's forces, with a negative curvature along its mode. DFT relaxations from its two sides gave the structures before and after it. Those could stop at 0.05 eV/Å, so either may be a shelf and no true minimum.", "top_above_the_reactants_eV": {"rev-vdW-DF2": 0.83, "r²SCAN+rVV10": 0.74, "optB88-vdW": 0.89, "RPBE": 0.93, "range": "0.19 eV, 22% of their mean size (0.15 eV without RPBE)"}, "reaction_energy_eV": {"rev-vdW-DF2": -0.16, "r²SCAN+rVV10": -0.29, "optB88-vdW": -0.18, "RPBE": -0.03, "range": "0.26 eV, 158% of their mean size (0.13 eV without RPBE)", "signs": "too near zero to tell"}, "rates": {"about": "By transition-state theory, at kT/h over the highest in free energy of the top and the two sides, with no tunnelling, diffusion or count of equivalent paths. Where two fragments meet, a constant is per site, and is to be multiplied by both coverages. The adsorbate's atoms vibrate harmonically on a rigid slab, with imaginary modes and those under 50 cm⁻¹ raised to that, which understates the entropy of what is loosely bound.", "°C": [200, 300, 400], "forward": {"rev-vdW-DF2_zero_point_change_to_the_top_eV": -0.18, "rev-vdW-DF2_prefactor_over_the_top_at_300_°C_per_s": "4.5e+12", "log10_rate_constant_per_s": {"rev-vdW-DF2": [5.7, 6.9, 7.8], "r²SCAN+rVV10": [6.6, 7.7, 8.5], "optB88-vdW": [5.0, 6.4, 7.3], "RPBE": [4.6, 6.0, 7.0], "range": [2.0, 1.7, 1.5], "range_without_RPBE": [1.6, 1.3, 1.2]}}, "backward": {"rev-vdW-DF2_zero_point_change_to_the_top_eV": -0.04, "rev-vdW-DF2_prefactor_over_the_top_at_300_°C_per_s": "1.1e+13", "log10_rate_constant_per_s": {"rev-vdW-DF2": [2.9, 4.7, 6.0], "r²SCAN+rVV10": [2.5, 4.3, 5.7], "optB88-vdW": [2.1, 4.0, 5.4], "RPBE": [3.2, 4.9, 6.2], "range": [1.1, 0.9, 0.8], "range_without_RPBE": [0.8, 0.7, 0.6]}}}, "in_rev-vdW-DF2": {"apart": {"CNH2*": "C to 1 Ni and 2 Si", "CNH*": "C to 1 Ni and 2 Si; N to 1 Si", "H*": "H to 1 Si"}, "along_the_path": {"before": {"eV_against_the_top_on_the_structures_mesh": -0.75, "parting_N2–H4_Å": 1.02, "bonded": "C to 1 Ni and 1 Si"}, "top": {"eV_against_the_top_on_the_structures_mesh": 0.0, "parting_N2–H4_Å": 1.4, "bonded": "C to 1 Ni and 1 Si; H to 1 Si"}, "after": {"eV_against_the_top_on_the_structures_mesh": -0.67, "parting_N2–H4_Å": 2.8, "bonded": "C to 1 Ni and 1 Si; H to 1 Si"}}, "at_the_top": {"bonds_to_the_slab_Å": {"C1–Si(s)": [1.84], "C1–Ni(s)": [1.98], "H4–Si(s)": [1.73]}, "own_bonds_Å": {"C1–N2": 1.27, "N2–H3": 1.03}, "bader_charge_e": -0.86, "bader_charges_e": {"C1": -0.15, "N2": -1.13, "H3": 0.39, "H4": 0.02}, "work_function_eV": {"clean": 4.74, "with_it": 4.38}, "d_band_centre_of_the_bonded_atoms_when_clean_eV": -2.67, "largest_move_of_a_slab_atom_Å": 0.15, "wavenumbers_cm-1": "1352i 116 300 336 431 515 634 819 1078 1298 1583 3323", "structure_Å": "C1 0.00 0.00 1.12; N2 0.58 -0.50 2.14; H3 0.87 0.10 2.93; H4 1.35 -1.58 1.69; Ni(s) -0.23 -0.89 -0.64; Si(s) -0.28 1.47 0.05; Si(s) 1.74 -2.10 0.09"}}, "run_times": ["a search for a fragment's poses with the learned potential PET-MAD (112 atoms): 249 s on 16 vCPUs (Intel Xeon).", "a search for a step's saddles with the learned potential PET-MAD (112 atoms): 1,380 s on 16 vCPUs (AMD EPYC).", "rev-vdW-DF2 search for a saddle and its ends in our DFT code, with the learned potential PET-MAD choosing the steps (112 atoms): 867 s on 16 vCPUs (Intel Xeon).", "rev-vdW-DF2 relaxation of a slab in our DFT code (108 atoms): 33 s on 16 vCPUs (AMD EPYC).", "rev-vdW-DF2 single point on a slab in our DFT code, with a search for lower electronic states, 3 runs (108 to 112 atoms): 26 to 402 s each on 16 vCPUs (AMD EPYC, Intel Xeon).", "r²SCAN+rVV10 single point on a slab in our DFT code, with a search for lower electronic states, 2 runs (108 to 112 atoms): 128 to 176 s each on 16 vCPUs (AMD EPYC).", "optB88-vdW single point on a slab in our DFT code, with a search for lower electronic states, 2 runs (108 to 112 atoms): 47 to 83 s each on 16 vCPUs (AMD EPYC).", "RPBE single point on a slab in our DFT code, with a search for lower electronic states, 2 runs (108 to 112 atoms): 45 to 51 s each on 16 vCPUs (AMD EPYC).", "searches for saddles and their ends with a learned potential, and not DFT (112 atoms): 26 s on one shared H100.", "rev-vdW-DF2 force constants of an adsorbate by finite differences in our DFT code (112 atoms): 333 s on 16 vCPUs (AMD EPYC)."]}